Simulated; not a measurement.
{"formula": "Sr6Mg7", "space_group": "R-3m", "property": "Bader charges", "method": {"name": "r²SCAN, with Bader's analysis of the density", "program": "our DFT code", "known_error": "In our tests on over 100 crystals, our DFT code's and VASP's mean charges of an element differed by 0.01 e in the median, and by about 0.3 e at most, in perchlorates, where our DFT code's match a calculation with all the electrons."}, "notes": ["Sites are numbered by element in the order of the structure's list, and are given only where an element's atoms differ by 0.05 e or more.", "A Bader charge is not an oxidation state: in a salt it's usually smaller, and in an alloy it also counts how the atoms share the space.", "Our own script averages the atoms' charges, and gives any maximum of the density on a bond between two like atoms of a non-metal or metalloid to those atoms.", "Electrons between the atoms, as in an electride, count as an atom's unless the density has a maximum there."], "values": {"mean_charges_e": {"Sr": 0.89, "Mg": -0.76}, "charges_of_unlike_sites_e": {"Sr1": 0.86, "Sr2": 1.15, "Sr3": 0.65, "Mg1": -0.56, "Mg2": -0.79}, "mean_basin_volumes_Å3": {"Sr": 30.9, "Mg": 40.1}}, "structure": {"cell": {"a": 6.622, "c": 36.831}, "sites": [["Sr", "6c", 0, 0, 0.1688], ["Sr", "6c", 0, 0, 0.3464], ["Sr", "6c", 0, 0, 0.447], ["Mg", "3a", 0, 0, 0], ["Mg", "18h", 0.1654, 0.8346, 0.9282]], "relaxed_in": "r²SCAN", "starting_structure": "a calculated one from the Alexandria database"}, "ground_state": {"method": "r²SCAN", "program": "our DFT code", "energy_above_hull_meV_per_atom": 57, "magnetic_order": "none"}, "run_times": {"this_property": ["Our DFT code, r²SCAN single point with Bader charges (13 atoms, 242 k-points): 12 s on 16 vCPUs (AMD EPYC)."]}}